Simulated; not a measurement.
{"formula": "GaSnICl4", "space_group": "C2/m", "property": "relaxed structure and formation energy", "method": {"name": "r²SCAN+rVV10", "program": "dft", "known_error": "On layered crystals in our tests, it missed measured formation enthalpies by 0.08 eV per atom and volumes by 1.9% on average. Its competing phases and elements may have used any of our builds. Put on one zero, their energies agreed within 0.13 meV per atom in nine of ten, but about one magnetic run in fifty ended in another state."}, "notes": ["A learned potential took the relaxation's first steps, and DFT finished it. No distortion of lower symmetry was looked for, except any that an order of spins or orbitals brings, so the crystal may be unstable against one.", "The values with spin–orbit coupling rest on a further run, with no atom moved. All the others leave it out.", "The hull is built from a list of measured and predicted phases of these elements, in the same method. Most of those were relaxed by a learned potential and then loosely by DFT, which in a few left the potential's cell as it was.", "A label such as Cl1 counts that element's sites, in the structure's order.", "Our list of phases has no other structure of this formula, so none was compared.", "The gap of a halide in r²SCAN+rVV10 is typically 25 to 35% too narrow, by our tests."], "structure": {"cell": {"a": 11.643, "b": 9.059, "c": 9.768, "beta": 112.9}, "sites": [["Ga", "4i", 0.1485, 0, 0.347], ["Sn", "4i", 0.4338, 0, 0.7608], ["I", "4i", 0.3163, 0, 0.9765], ["Cl", "4i", 0.1564, 0, 0.574], ["Cl", "4i", 0.3419, 0, 0.3715], ["Cl", "8j", 0.039, 0.1849, 0.2137]], "relaxed_in": "r²SCAN+rVV10", "before_relaxation": {"source": "a calculated one from the Alexandria database", "space_group": "C2/m", "cell": {"a": 12.691, "b": 9.248, "c": 10.405, "beta": 117.72}, "sites": [["Ga", "4i", 0.1534, 0, 0.3401], ["Sn", "4i", 0.4263, 0, 0.7643], ["I", "4i", 0.325, 0, 0.9663], ["Cl", "4i", 0.1626, 0, 0.5577], ["Cl", "4i", 0.3345, 0, 0.3689], ["Cl", "8j", 0.0435, 0.1856, 0.2108]]}}, "values": {"formation_energy_eV_per_atom": -1.142, "energy_above_hull_meV_per_atom": 31, "cohesive_energy_eV_per_atom": 3.03, "band_gap_eV": 2.97, "gap_is_direct": false, "least_direct_gap_eV": 3.01, "density_g_per_cm3": 3.2, "volume_Å3_per_atom": 33.9, "magnetic_order": "none", "formation_energy_with_spin_orbit_eV_per_atom": -1.136, "band_gap_with_spin_orbit_eV": 2.88, "least_direct_gap_with_spin_orbit_eV": 2.92, "dimensions_of_bonding": 2, "is_polar": false, "nearest_neighbours_Å": {"Ga–Cl": 2.17, "Sn–Cl": 2.87, "Sn–I": 2.92}, "neighbours": {"Ga": "4 Cl (1 at 2.17, 1 at 2.18 and 2 at 2.20 Å) [GaCl₄ tetrahedron, angles 99 to 114°]", "Sn": "4 Cl (2 at 2.87, 1 at 3.03 and 1 at 3.33 Å) and 2 I at 2.92 and 3.04 Å [1 more Cl at 3.53 Å]", "I": "2 Sn at 2.92 and 3.04 Å (93° apart)", "Cl1": "1 Ga at 2.18 Å and 1 Sn at 3.03 Å (Ga–Cl–Sn 103°)", "Cl2": "1 Ga at 2.17 Å and 1 Sn at 3.33 Å (Ga–Cl–Sn 153°)", "Cl3": "1 Ga at 2.20 Å and 1 Sn at 2.87 Å (Ga–Cl–Sn 133°)"}, "lowest_mixture_of_other_formulas": [{"formula": "Ga2SnCl8", "space_group": "C2/c", "share_of_atoms": 0.688, "formation_energy_eV_per_atom": -1.352, "structure_is_from": "Alexandria"}, {"formula": "SnICl", "space_group": "Pnma", "share_of_atoms": 0.214, "formation_energy_eV_per_atom": -0.889, "structure_is_from": "the Materials Project"}, {"formula": "Ga2SnI8", "space_group": "C2/c", "share_of_atoms": 0.098, "formation_energy_eV_per_atom": -0.545, "structure_is_from": "Alexandria"}], "energy_above_that_mixture_meV_per_atom": 31}, "notes_on_the_results": {"notes": ["Through its 4 Cl, Ga shares corners with 4 Sn. Through its 2 I and 4 Cl, Sn shares an edge with 1 Sn, and corners with 4 Ga.", "The strongest bonds, judged by their lengths, form layers, and the shortest contact between those is Sn–Cl at 3.33 Å.", "The formation energy is relative to α-Ga, grey Sn, solid I₂ and Cl₂ molecules.", "No moments survive from a start with parallel spins.", "The band gap is indirect, from the zone-boundary point k = (0.5, 0.5, −0.5) to a point near k = (0.01, 0.56, −0.5). At their nearest, the two edges' k-points lie 0.29 Å⁻¹ apart. The least direct gap lies at a point near k = (0.03, 0.53, −0.49). Here k is in the reciprocal axes of the conventional cell."]}, "run_times": {"relaxation_and_ground_state": ["The learned potential PET-MAD, first guess at the structure, which DFT may not use (14 atoms): 16 s on 4 vCPUs (Intel Xeon).", "r²SCAN+rVV10 single point, 2 runs (14 atoms): 14 s (16 k-points) and 28 s (18 k-points, spin-polarised) on 4 vCPUs (Intel Xeon).", "r²SCAN+rVV10 relaxation, 2 runs (14 atoms): 18 s (100 k-points, 2 steps) and 24 s (18 k-points, 10 steps) on 16 vCPUs (Intel Xeon).", "r²SCAN+rVV10 single point with band energies, 3 runs (14 atoms, 18 k-points): from 10 s (bands at 66 k-points) to 24 s (bands at 80 k-points) on 16 vCPUs, summing to 44 s.", "r²SCAN+rVV10+SOC single point with band energies (14 atoms, 16 k-points, bands at 12 k-points): 19 s on 16 vCPUs (Intel Xeon).", "Together these used 32 vCPU-minutes."]}}